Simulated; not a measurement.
{"formula": "CoSb2O6", "space_group": "P4_2/mnm", "property": "the elastic constants, and the bulk, shear and Young's moduli, in a hybrid", "method": {"name": "small strains in a hybrid, starting from the crystal as relaxed in r²SCAN0", "program": "dft", "run_in": "r²SCAN0", "as_run": ["The DFT code strained the relaxed crystal in r²SCAN0. Its stresses aren't corrected for its coarse k-mesh, since we make no such correction for a magnetic insulator."], "in_general": "The crystal is strained slightly along each independent direction, in the hybrid that relaxed it and its own magnetic order. Each cell's atoms are relaxed on a coarse k-mesh, and r²SCAN's change of stress on a fine one corrects for that, except in a magnetic or correlated insulator, or where a strain nearly closes r²SCAN's gap. The moduli are Hill's means at 0 K. The DFT code relaxes the crystal and each strained cell's atoms, and gives the stresses. Our own scripts combine them and fit the constants."}, "notes": ["The DFT code strained the relaxed crystal in r²SCAN0. Its stresses aren't corrected for its coarse k-mesh, since we make no such correction for a magnetic insulator."], "structure": {"cell": {"a": 4.634, "c": 9.231}, "sites": [["Co", "2a", 0, 0, 0], ["Sb", "4e", 0, 0, 0.3322], ["O", "4f", 0.3116, 0.3116, 0], ["O", "8j", 0.3001, 0.3001, 0.3255]], "relaxed_in": "r²SCAN0", "starting_structure": "a measured one from the Crystallography Open Database"}, "values": {"bulk_modulus_in_GPa": 221, "shear_modulus_in_GPa": 110, "Young's_modulus_in_GPa": 283}, "notes_on_the_results": {"notes": ["Elastic constants in GPa (atoms relaxed under strains of about 1%, x along a and y in the plane of a and b, averaged over magnetic domains): C₁₁ = 286, C₁₂ = 183, C₁₃ = 154, C₃₃ = 468, C₄₄ = 106, C₆₆ = 212.", "A polycrystal, by Hill's mean: bulk modulus 221 GPa, shear modulus 110 GPa, Young's modulus 283 GPa, Poisson's ratio 0.29."]}, "run_times": {"this_calculation": ["r²SCAN0 relaxation in a fixed cell for the elastic constants, 7 runs (36 atoms, 12 k-points, spin-polarised): from 2.0 min to 9.8 min (both of those: 5 steps) on 16 vCPUs, summing to 39 min."]}}